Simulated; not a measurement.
{"formula": "C16H16CdN6O8", "space_group": "P-1", "property": "dielectric response", "method": {"name": "r²SCAN perturbation theory for the field, and r²SCAN+rVV10 finite displacements for the vibrations, at 0 K", "program": "dft"}, "notes": ["Harmonic stretches of bonds to H lie several per cent above the real ones.", "Any group that turns in the real crystal, and would add to the static permittivity, is held here in one orientation.", "The indices and the reflectance, at normal incidence, hold well below the gap and above the vibrations, and the polarisability is by Clausius and Mossotti's relation. A single permittivity is a mean over directions, and the single index and the reflectance follow from the mean electronic permittivity. The principal indices are listed lowest first, and the birefringence is their spread.", "Tensors have x along a and y in the plane of a and b, and a Born tensor is that of the atom at its site's listed position, with a row for each direction of the field. An element's sites are numbered in the structure's order.", "The listed frequencies are harmonic, at Γ and transverse, with each degenerate set given once. Stability away from Γ wasn't calculated.", "The remaining notes are on the crystal's structure and ground state.", "The gap in r²SCAN+rVV10 is typically 20 to 30% too narrow, by our tests."], "structure": {"cell": {"a": 7.107, "b": 7.577, "c": 8.949, "alpha": 80.71, "beta": 80.33, "gamma": 64.88}, "sites": [["Cd", "1a", 0, 0, 0], ["C", "2i", 0.0873, 0.6775, 0.7682], ["C", "2i", 0.1607, 0.4947, 0.7148], ["C", "2i", 0.2473, 0.5431, 0.9877], ["C", "2i", 0.281, 0.3303, 0.8052], ["C", "2i", 0.3243, 0.3564, 0.9441], ["C", "2i", 0.3537, 0.1215, 0.7753], ["C", "2i", 0.4598, 0.8347, 0.4795], ["C", "2i", 0.4625, 0.1524, 0.3756], ["O", "2i", 0.0204, 0.1733, 0.6005], ["O", "2i", 0.1983, 0.8523, 0.2036], ["O", "2i", 0.2729, 0.5787, 0.349], ["O", "2i", 0.3076, 0.0112, 0.8806], ["N", "2i", 0.1282, 0.7018, 0.9023], ["N", "2i", 0.1487, 0.7508, 0.3195], ["N", "2i", 0.4712, 0.0529, 0.648], ["H", "2i", 0.0069, 0.1903, 0.2983], ["H", "2i", 0.1215, 0.4843, 0.6057], ["H", "2i", 0.2818, 0.5677, 0.0938], ["H", "2i", 0.2889, 0.8986, 0.4939], ["H", "2i", 0.2918, 0.2234, 0.3859], ["H", "2i", 0.4195, 0.2319, 0.0163], ["H", "2i", 0.4742, 0.7762, 0.7218], ["H", "2i", 0.483, 0.3173, 0.5425]], "relaxed_in": "r²SCAN+rVV10", "starting_structure": "a measured one from the Crystallography Open Database"}, "values": {"static_permittivity": 4.29, "electronic_permittivity": 2.92, "ionic_permittivity": 1.37, "refractive_index": 1.71, "principal_refractive_indices": [1.558, 1.732, 1.826], "birefringence": 0.268, "reflectance_below_the_gap": 0.068, "electronic_polarisability_Å3_per_formula_unit": 39.9, "static_permittivity_tensor": [[3.55, 0.01, -0.4], [0.01, 4.56, 0.09], [-0.4, 0.09, 4.78]], "electronic_permittivity_tensor": [[2.43, -0.05, -0.03], [-0.05, 3.23, 0.15], [-0.03, 0.15, 3.1]], "born_charges_e": [{"site": "Cd", "mean": 2.65, "tensor": [[2.33, 0.12, -0.33], [0.16, 2.94, -0.06], [-0.36, 0.13, 2.69]]}, {"site": "C1", "mean": 0.17, "tensor": [[0.03, -0.14, 0.04], [0.15, 0.36, 0.25], [0.09, -0.32, 0.13]]}, {"site": "C2", "mean": -0.21, "tensor": [[-0.06, 0.11, 0.05], [0.05, -0.47, -0.13], [0.05, 0.25, -0.09]]}, {"site": "C3", "mean": 0.15, "tensor": [[0.05, 0.18, 0.07], [-0.09, 0.33, -0.25], [0.02, 0.44, 0.08]]}, {"site": "C4", "mean": 0.13, "tensor": [[0.08, -0.06, 0.14], [-0.09, 0.12, -0.07], [0.13, 0.05, 0.2]]}, {"site": "C5", "mean": -0.21, "tensor": [[-0.07, -0.19, -0.1], [-0.05, -0.29, 0.01], [-0.14, -0.41, -0.27]]}, {"site": "C6", "mean": 1.75, "tensor": [[0.86, 0.39, -1.01], [-0.09, 1.65, 0.6], [-1.04, 0.15, 2.74]]}, {"site": "C7", "mean": 0.33, "tensor": [[0.39, 0.15, -0.15], [0.09, -0.08, -0.06], [-0.2, -0.36, 0.7]]}, {"site": "C8", "mean": 0.33, "tensor": [[0.19, -0.15, 0.13], [0.03, 0.81, 0.01], [0.2, 0.38, -0.01]]}, {"site": "O1", "mean": -1.05, "tensor": [[-1.15, 0.46, 0.53], [0.45, -0.91, -0.24], [0.67, -0.3, -1.1]]}, {"site": "O2", "mean": -1.23, "tensor": [[-0.79, -0.1, 0.3], [-0.1, -1.1, 0.61], [0.42, 0.63, -1.8]]}, {"site": "O3", "mean": -1.1, "tensor": [[-0.67, 0.49, -0.05], [0.36, -1.74, 0.31], [0.05, 0.35, -0.88]]}, {"site": "O4", "mean": -1.58, "tensor": [[-1.27, -0.5, 0.79], [-0.05, -1.41, 0.07], [0.94, 0.68, -2.06]]}, {"site": "N1", "mean": -0.65, "tensor": [[-0.4, -0.07, 0.02], [-0.09, -1.05, -0.2], [0.05, -0.26, -0.5]]}, {"site": "N2", "mean": 1.97, "tensor": [[1.35, -0.77, -0.96], [-0.58, 2.38, -0.58], [-1.38, -0.61, 2.17]]}, {"site": "N3", "mean": -1.01, "tensor": [[-0.59, 0.14, 0.38], [0.01, -0.9, -0.29], [0.35, -0.66, -1.54]]}, {"site": "H1", "mean": 0.13, "tensor": [[0.14, 0.03, -0.03], [0.02, 0.15, 0.03], [-0.04, 0.06, 0.12]]}, {"site": "H2", "mean": 0.17, "tensor": [[0.17, 0.01, -0.05], [-0.01, 0.13, -0.05], [-0.07, -0.07, 0.2]]}, {"site": "H3", "mean": 0.16, "tensor": [[0.16, 0.01, -0.01], [0.04, 0.12, 0.12], [0.03, 0.06, 0.22]]}, {"site": "H4", "mean": 0.03, "tensor": [[-0.03, 0.03, 0], [0.02, 0.13, 0.04], [0.05, 0.1, -0.01]]}, {"site": "H5", "mean": 0.02, "tensor": [[-0.04, 0.03, 0], [0.07, -0.02, -0.06], [-0.07, -0.12, 0.13]]}, {"site": "H6", "mean": 0.19, "tensor": [[0.2, -0.04, 0.01], [-0.08, 0.21, -0.07], [0.07, -0.07, 0.17]]}, {"site": "H7", "mean": 0.08, "tensor": [[0.12, -0.02, 0.02], [-0.06, 0.11, 0.09], [0.01, -0.02, 0.01]]}, {"site": "H8", "mean": 0.08, "tensor": [[0.17, -0.04, 0.05], [-0.07, 0.02, -0.1], [0, -0.01, 0.06]]}], "infrared_active_frequencies_cm-1": [61, 70, 76, 97, 113, 116, 119, 135, 136, 146, 169, 201, 202, 238, 268, 329, 352, 381, 399, 410, 550, 624, 661, 674, 706, 722, 726, 741, 777, 828, 863, 910, 912, 980, 1002, 1021, 1025, 1036, 1061, 1065, 1091, 1130, 1165, 1182, 1241, 1285, 1298, 1310, 1311, 1362, 1374, 1380, 1430, 1454, 1458, 1486, 1504, 1529, 1576, 1604, 1640, 3044, 3062, 3160, 3161, 3169, 3182, 3193, 3195], "permittivity_that_each_adds": [0.12, 0.03, 0.14, 0.13, 0.06, 0.03, 0.12, 0.11, 0.09, 0.05, 0.0, 0.09, 0.02, 0.08, 0.03, 0.02, 0.01, 0.0, 0.0, 0.02, 0.01, 0.01, 0.0, 0.0, 0.0, 0.01, 0.0, 0.0, 0.0, 0.0, 0.01, 0.0, 0.0, 0.0, 0.0, 0.0, 0.01, 0.0, 0.0, 0.0, 0.0, 0.0, 0.0, 0.0, 0.0, 0.0, 0.01, 0.04, 0.0, 0.0, 0.0, 0.0, 0.01, 0.02, 0.0, 0.0, 0.01, 0.0, 0.0, 0.03, 0.0, 0.0, 0.0, 0.0, 0.0, 0.0, 0.0, 0.0, 0.0], "other_optical_frequencies_cm-1": [78, 80, 96, 100, 103, 113, 121, 128, 135, 146, 166, 172, 220, 276, 284, 347, 383, 400, 442, 469, 506, 592, 661, 673, 706, 724, 725, 741, 775, 827, 851, 869, 892, 908, 999, 1018, 1019, 1034, 1066, 1088, 1112, 1128, 1187, 1220, 1238, 1252, 1305, 1312, 1338, 1343, 1357, 1387, 1435, 1442, 1467, 1490, 1501, 1526, 1576, 1623, 1640, 3045, 3061, 3159, 3161, 3169, 3182, 3195, 3197], "highest_polar_longitudinal_frequency_cm-1": 3195}, "ground_state": {"method": "r²SCAN+rVV10", "program": "dft", "energy_above_hull_meV_per_atom": 371, "magnetic_order": "none"}, "notes_on_the_results": {"notes": ["Light that passes straight through the layers has indices of 1.652 and 1.825, which differ by 0.173.", "For a field straight across the layers the static permittivity is 3.66. Of the 1.37 that the ions add to the mean permittivity, 0.14 comes from the vibration at 76 cm⁻¹ (kinetic energy 59% O, 22% Cd and 11% C), 0.13 from that at 97 cm⁻¹ (37% O, 35% C and 15% Cd) and 0.12 from that at 119 cm⁻¹ (44% O, 23% C and 19% Cd). The lowest vibration that adds 0.1 or more is at 61 cm⁻¹ (36% O, 28% C, 17% Cd and 14% N), and adds 0.12. The polar vibrations' mean frequency, weighted by what each adds and taken over inverse squares, is 112 cm⁻¹.", "The lowest optical vibration's kinetic energy is 36% O, 28% C, 17% Cd and 14% N, and the highest one's 91% H.", "The structure's symmetry forbids piezoelectricity."], "on_the_method": {"known_error": "In our tests against measurements, in r²SCAN, electronic permittivities of main-group and closed-shell compounds were typically 4% too high (65 crystals), and static ones under 20 were 4% off (85, mostly measured at room temperature), but no tested crystal was molecular or hydrogen-bonded."}}, "run_times": {"this_property": ["r²SCAN+rVV10 finite-difference Γ-point phonons with their ground state (47 atoms, 24 k-points): 6.7 min on 16 vCPUs (AMD EPYC).", "r²SCAN DFPT permittivity and Born charges with their ground state (47 atoms, 24 k-points, further k-points of its own for the field's response): 31 s on 16 vCPUs (Intel Xeon).", "Together these used 1.9 vCPU-hours."]}}